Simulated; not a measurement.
{"formula": "Co2HfGa", "space_group": "Fm-3m", "property": "optical response and colour of a metal", "method": {"name": "r²SCAN", "program": "dft", "known_error": "In our tests on 21 metals, its reflectance near 633 nm missed the measured one by 4 percentage points in the median, but by 19 to 28 in copper, TiN and AuAl₂, and in an earlier test by 38 in VN."}, "notes": ["The spectrum is that of independent particles, without local fields or spin–orbit coupling. The free electrons' damping isn't calculated, but taken as 0.1 eV. The transitions between bands are smeared by 0.1 eV, and their lifetimes, which would smooth peaks and dips, are left out.", "A reflectance is a flat surface's at normal incidence, and the colour is that of its mirror reflection in daylight. They and ε are means over polarisations. The film is free-standing and has that mean ε, and the sunlight is AM1.5G. The sphere is far smaller than the wavelength, and a value for a range is a mean over photon energy. The dip is the lowest clear local minimum from 390 to 750 nm, and its place is only rough.", "These are the figures of the magnetic order that is given, and can change much with that order. The plasma energy and colour can be far off if the moments are false. Its magnetic order, with its orbitals, has less symmetry than the structure, and so adds to any difference between polarisations. Domains, or warmth, would average that part out.", "The lowest plasmon is taken as the first energy at which ε₁ rises through zero with an ε₂ under 2, or under 5 if that zero is sharp. The strongest peak of energy loss can lie far higher. Over 8 eV ε₁ often grazes zero, so the plasmon can be many eV wide, and another zero could have counted. Its energy hasn't been tested against measurement.", "The remaining notes are on the crystal's structure and ground state.", "r²SCAN can give a metal moments that are too large, or that the real one lacks, and can choose the wrong order."], "caution": "The crystal's structure or ground state is in some doubt; see the notes after the results.", "structure": {"cell": {"a": 6.02}, "sites": [["Co", "8c", 0.25, 0.25, 0.25], ["Hf", "4a", 0, 0, 0], ["Ga", "4b", 0.5, 0.5, 0.5]], "relaxed_in": "r²SCAN", "starting_structure": "a calculated one from the Materials Project"}, "values": {"unscreened_plasma_energy_of_free_electrons_eV": 3.89, "polarisation_of_plasmon_and_onset": "in the direction in which the crystal conducts best", "lowest_plasmon_eV": 16.46, "interband_onset_eV": null, "reflectance_percent": {"450 nm": 48, "550 nm": 44, "633 nm": 46, "650 nm": 47}, "permittivity_at_633_nm": {"ε1": 9.8, "ε2": 18}, "dip_in_reflectance": {"wavelength_nm": 540, "reflectance_percent": 44}, "interband_ε2": {"0.5 eV": 17, "0.75 eV": 13, "1 eV": 15, "1.25 eV": 14, "1.5 eV": 15, "2 eV": 17, "3 eV": 15, "5 eV": 14}, "colour_CIELAB": {"L*": 73, "a*": 2, "b*": -3, "C*": 4}, "sunlight_absorbed_by_an_opaque_piece_percent": 51, "daylight_through_a_10_nm_film_percent": 25, "width_of_hyperbolic_range_eV": null, "absorption_of_a_small_sphere_in_water_um2_per_um3": {"400 to 700 nm": 11, "700 to 1350 nm": 5.2}, "mean_interband_ε2_from_800_to_2500_nm": 15}, "ground_state": {"method": "r²SCAN", "program": "dft", "energy_above_hull_meV_per_atom": 0, "magnetic_order": "antiferromagnetic"}, "notes_on_the_results": {"notes": ["The free electrons' plasma energy is 3.89 eV (4.7 along a, 4.7 along b and 1.2 along c). The plasmon is given for light polarised in the direction in which the crystal conducts best. That polarisation's ε₁ first rises through zero at 1.12 eV, but with an ε₂ of 18 that is too damped to count as a plasmon. The lowest zero that is sharp, or has little loss, is the plasmon at 16.46 eV.", "Up to 8 eV, the mean ε₂ of the transitions between bands has local peaks of 19 at 1.8 eV, 20 at 2.6 eV and 19 at 4.6 eV. For light polarised in the direction in which the crystal conducts best, the ε₂ of the transitions between bands is already over 1 at 0.3 eV, the lowest energy that is looked at, so no onset is given. A clear window, in which it stays under 1 just above the plasmon, is looked for only where the plasmon lies under 5 eV.", "At 633 nm, by axis, ε is 5.6 + 14i along a, 5.6 + 14i along b and 18 + 25i along c. Depending on the polarisation, the reflectance runs from 43 to 53%, a contrast of 10 points.", "The absorption of a small sphere of it in water has no strong, clear peak between 0.5 and 5 eV, but rises to 38 μm² per μm³ by 5 eV. The sphere's plasmon needs ε₁ near −3.5 and a small ε₂.", "From 0.31 eV to 0.68 eV the crystal is hyperbolic: ε₁ is negative for one polarisation and positive for another, and in both larger in size than ε₂. The loss matters least at 0.50 eV, where ε is −57 + 36i along a and 21 + 13i along c. Its lower end is set by the positive ε₁, where ε is 17 + 18i along c. Its upper end is set by the negative ε₁, where ε is −21 + 21i along a.", "The order of its spins splits polarisations that the structure makes alike, so its contrast between polarisations and any hyperbolic range may owe something to that order, and aren't given as values.", "The remaining notes are on the crystal's structure and ground state.", "In its magnetic order, a distortion strains the crystal by up to 2.4%, which is averaged out in the structure that is given."]}, "run_times": {"this_property": ["r²SCAN single point with independent-particle optics (8 atoms, 768 k-points, 65 empty bands, spin-polarised): 60 min on 4 vCPUs (AMD EPYC)."]}}